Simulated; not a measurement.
{"formula": "Rb2TeBr6", "space_group": "Fm-3m", "property": "the gap in a hybrid made for molecules, with unscreened exchange at long range", "method": {"name": "a long-range corrected hybrid, starting from the crystal as relaxed in r²SCAN+rVV10", "program": "dft", "settings": {"hybrid": "LC-wPBE"}, "run_in": "LC-ωPBE", "as_run": ["The DFT code calculated the crystal as relaxed in r²SCAN+rVV10, with no atom moved, in LC-ωPBE, which has no exact exchange at short range and 100% at long range, on PBE."], "in_general": "CAM-B3LYP (Yanai et al., 2004) and LC-ωPBE (Vydrov and Scuseria, 2006) lack a crystal's screening. Spin–orbit coupling and zero-point motion are left out. Allowing for those, in our tests CAM-B3LYP's gaps were 1 to 3 eV too wide in semiconductors and main-group oxides, and LC-ωPBE's 4 to 5, reaching 5 and 7 with partly filled d shells. CAM-B3LYP was within about 1 eV in alkali halides and alkaline-earth fluorides. The DFT code gives the levels and the moments. Our own scripts find the band edges, taking levels between the k-mesh's points from a like hybrid of shorter range."}, "notes": ["The DFT code calculated the crystal as relaxed in r²SCAN+rVV10, with no atom moved, in LC-ωPBE, which has no exact exchange at short range and 100% at long range, on PBE."], "values": {"band_gap_by_LC-ωPBE_in_eV": 6.49}, "structure": {"cell": {"a": 10.701}, "sites": [["Rb", "8c", 0.25, 0.25, 0.25], ["Te", "4a", 0, 0, 0], ["Br", "24e", 0.2528, 0, 0]], "relaxed_in": "r²SCAN+rVV10", "starting_structure": "a calculated one from the Materials Project"}, "notes_on_the_results": {"notes": ["Band gap (LC-ωPBE): 6.49 eV, indirect, from W to L. The least direct gap is 6.91 eV, at L. r²SCAN+rVV10's own gap is 2.01 eV, and its least direct gap is 2.33 eV."]}, "run_times": {"this_calculation": ["LC-ωPBE single point (9 atoms, 3×3×3 k-mesh): 11 s on 16 vCPUs (AMD EPYC).", "The DFT code, double-range-separated hybrid single point with band energies (9 atoms, 3×3×3 k-mesh, bands at 3 k-points): 21 s on 16 vCPUs (AMD EPYC).", "Together these used 8.5 vCPU-minutes."]}}